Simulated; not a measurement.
{"material": "Au(111) on WO₃(−101) (monoclinic tungsten trioxide structure)", "family": "metal films on oxides and halides", "design": {"metal": "Au(111)", "substrate": "WO3(-101)"}, "interface": "Au(111) on WO₃(−101) (monoclinic tungsten trioxide structure)", "metal_structure": "fcc", "model": "A clean film on a clean face, at 0 K. It is strained to a common cell with at least six of its atoms to a layer, and never to a smaller one or a multiple of that, even where the two lattices match, so it usually meets the face at many different sites. The work of adhesion is the work to part them, or twice the metal's surface energy if that is less. The contact angle follows from it by the Young–Dupré equation.", "method": "r²SCAN+rVV10 with PAW at 450 eV, in the DFT code. The learned potential PET-MAD searched for the face's reconstruction and the film's placing, and DFT relaxed the lowest that it found, with the ceramic's lower half held and the film's outer layers rigid. There is no dipole correction. Each material's crystal and surface energy, and an insulator's band edges, were calculated once beforehand, and aren't among this design's timed runs.", "check_against_measurements": {"summary": "The work of adhesion was compared with published wetting, mostly read at second hand (Harding 1970, Ogino 1973, Li 1992, Gladkikh 2015, and others). Nearly all is of liquid drops, whose works were divided by 0.78, the median ratio of the liquids' measured tensions to the calculated surface energies. On 46 pairs, changes were 0.73 J/m² off, against 0.84 for predicting none, but changes of substrate alone were no better than predicting none, and Fe, Co and Ni on silica came out about 1 J/m² too low. So the least change is supported only for a change of metal. A single contact angle, fitted to all pairs, does better, at 0.60. Pairs that reacted in the laboratory were left out, though some are allowed here, such as Ti on MgO. The angle was not scored, and the height and the barrier are unchecked. Three pairs that were found later, on Y₂O₃ and BaTiO₃, were missed by 0.4 to 0.6 J/m², and leave those figures nearly as they are. Only 16 of the listed crystals were compared, so the rest are unchecked, as are films of Sb, Bi and compounds.", "properties": {"work of adhesion": {"bar": "missed, with an error in a change of 0.73 J/m² where at most 0.45 was allowed, and 73% of signs right where 80% were needed", "least_change_taken_as_resolved": "0.8 J/m²"}}, "failed": {"a work of adhesion's change between two substrates": "an error in a change of 0.68 J/m², against a bar of 0.45 and 0.60 for predicting no change"}}, "warnings": ["A barrier below about 1 eV may be no barrier at all, since r²SCAN's Fermi level stops near its own conduction edge, which lies up to 0.8 eV below HSE06's.", "There is no Hubbard U, and no spin unless the metal is a magnet, so electrons that pass to the oxide's cations are poorly described."], "work_of_adhesion_J_per_m2": 0.39, "work_to_part_J_per_m2": 0.39, "work_to_part_before_sides_relax_J_per_m2": 0.49, "work_to_part_by_PET_MAD_J_per_m2": 0.26, "given_back_as_sides_relax_J_per_m2": {"film": 0.0, "ceramic": 0.1}, "contact_angle_degrees": 133, "metal_surface_energy_J_per_m2": 1.22, "ceramic_surface_energy_mean_of_both_faces_J_per_m2": 0.78, "first_layer_above_highest_ceramic_atom_angstrom": 2.28, "first_layer_to_nearest_ceramic_atom": {"Au–W": {"least_angstrom": 4.04, "mean_angstrom": 4.64, "film_atoms": 15, "film_atoms_near_the_least": 5, "near_means_within_angstrom": 0.35}, "Au–O": {"least_angstrom": 2.35, "mean_angstrom": 3.25, "film_atoms": 15, "film_atoms_near_the_least": 4, "near_means_within_angstrom": 0.35}}, "in_the_top_angstrom_of_a_cell_of_the_bare_face": "2 O", "area_angstrom2": 113.3, "film_principal_strains": [0.0254, 0.0115], "angle_as_laid_between_film_shortest_in_plane_bond_and_face_shortest_repeat_degrees": 0.0, "k_mesh": [3, 3, 1], "electron_barrier_with_HSE06_edges_eV": 0.12, "ceramic_HSE06_gap_on_its_mesh_eV": 3.1, "barrier_range_over_the_middle_atoms_eV": 0.39, "barrier_definition": "The bulk's HSE06 conduction edge, lined up on the electrostatic potential at the slab's middle atoms, less the slab's r²SCAN+rVV10 Fermi level. The range is the span of those atoms' line-ups. That span is between single sites of a thin, relaxed slab, and isn't the mean's error. In 173 test designs the innermost atoms alone moved the mean by at most about 0.25 eV.", "bulk_HSE06_and_r2SCAN_edges_seconds_on_16_CPUs": 1172, "crystals": ["WO₃ is indexed in P21/c, with a = 7.277 Å, b = 7.432 Å, c = 10.402 Å, β = 132.9°, as DFT relaxed it. It started from the Crystallography Open Database's entry 2106382, which PET-MAD relaxed first."], "structure_relaxed_by_PET_MAD": {"cell_angstrom": [[-7.619, 7.432, 0.0], [-7.619, -7.432, 0.0], [0.0, 0.0, 36.53]], "elements": ["W", "W", "W", "W", "O", "O", "O", "O", "O", "O", "O", "O", "O", "O", "O", "O", "O", "O", "O", "O", "O", "O", "O", "O", "O", "O", "O", "O", "W", "W", "W", "W", "W", "W", "W", "W", "O", "O", "O", "O", "O", "O", "O", "O", "O", "O", "O", "O", "O", "O", "O", "O", "O", "O", "O", "O", "O", "O", "O", "O", "W", "W", "W", "W", "W", "W", "W", "W", "O", "O", "O", "O", "O", "O", "O", "O", "O", "O", "O", "O", "O", "O", "O", "O", "O", "O", "O", "O", "O", "O", "O", "O", "W", "W", "W", "W", "W", "W", "W", "W", "O", "O", "O", "O", "O", "O", "O", "O", "O", "O", "O", "O", "O", "O", "O", "O", "O", "O", "O", "O", "O", "O", "O", "O", "W", "W", "W", "W", "Au", "Au", "Au", "Au", "Au", "Au", "Au", "Au", "Au", "Au", "Au", "Au", "Au", "Au", "Au", "Au", "Au", "Au", "Au", "Au", "Au", "Au", "Au", "Au", "Au", "Au", "Au", "Au", "Au", "Au", "Au", "Au", "Au", "Au", "Au", "Au", "Au", "Au", "Au", "Au", "Au", "Au", "Au", "Au", "Au", "Au", "Au", "Au", "Au", "Au", "Au", "Au", "Au", "Au", "Au", "Au", "Au", "Au", "Au", "Au"], "positions_angstrom": [[-10.818, -3.649, 7.18], [-10.818, 3.783, 7.18], [-3.421, 0.087, 7.182], [-11.04, 0.087, 7.182], [-10.7, -1.817, 7.352], [-3.081, -1.817, 7.352], [-11.168, 0.102, 5.5], [-3.549, 0.102, 5.5], [-10.736, 3.643, 5.501], [-10.736, -3.789, 5.501], [-3.531, 1.896, 7.521], [-11.15, 1.896, 7.521], [-4.948, 3.947, 8.006], [-4.948, -3.485, 8.006], [-12.684, -0.242, 8.013], [-5.064, -0.242, 8.013], [-1.636, 0.184, 7.977], [-9.256, 0.184, 7.977], [-9.154, -3.916, 8.002], [-9.154, 3.516, 8.002], [-9.336, -1.934, 9.701], [-9.336, 5.498, 9.701], [-7.039, 3.962, 9.605], [-7.039, -3.47, 9.605], [-7.199, -0.379, 9.626], [-14.818, -0.379, 9.626], [-5.478, 1.789, 9.605], [-13.097, 1.789, 9.605], [-9.236, -0.148, 9.821], [-1.616, -0.148, 9.821], [-5.035, 3.512, 9.832], [-5.035, -3.921, 9.832], [-13.09, -0.205, 9.907], [-5.47, -0.205, 9.907], [-8.735, -3.848, 9.886], [-8.735, 3.585, 9.886], [-12.616, -1.916, 10.19], [-4.997, -1.916, 10.19], [-10.899, -4.053, 10.058], [-10.899, 3.38, 10.058], [-10.971, 0.192, 10.033], [-3.351, 0.192, 10.033], [-8.686, -5.637, 10.076], [-8.686, 1.796, 10.076], [-8.792, -0.272, 11.707], [-1.172, -0.272, 11.707], [-8.776, -3.454, 11.703], [-8.776, 3.978, 11.703], [-5.533, 3.433, 11.713], [-5.533, -3.999, 11.713], [-5.512, 0.277, 11.705], [-13.131, 0.277, 11.705], [-12.62, -1.792, 13.18], [-5.001, -1.792, 13.18], [-3.254, 0.377, 13.228], [-10.873, 0.377, 13.228], [-10.969, -3.924, 13.229], [-10.969, 3.508, 13.229], [-8.666, -5.502, 13.272], [-8.666, 1.931, 13.272], [-5.446, 3.93, 13.497], [-5.446, -3.503, 13.497], [-1.131, 0.16, 13.502], [-8.751, 0.16, 13.502], [-9.283, -3.557, 13.569], [-9.283, 3.876, 13.569], [-4.968, 0.214, 13.574], [-12.588, 0.214, 13.574], [-9.358, -1.788, 13.792], [-9.358, 5.644, 13.793], [-14.682, -0.195, 13.848], [-7.064, -0.196, 13.848], [-7.158, 4.08, 13.849], [-7.158, -3.353, 13.849], [-5.406, 1.921, 13.881], [-13.024, 1.921, 13.883], [-4.876, 3.986, 15.397], [-4.874, -3.441, 15.396], [-12.49, -0.27, 15.394], [-4.876, -0.267, 15.396], [-1.66, 0.244, 15.403], [-9.281, 0.246, 15.403], [-9.254, -3.968, 15.405], [-9.253, 3.458, 15.405], [-9.269, -1.907, 17.095], [-9.269, 5.521, 17.092], [-7.056, 3.899, 16.998], [-7.056, -3.539, 17.003], [-7.126, -0.295, 16.975], [-14.741, -0.29, 16.985], [-5.359, 1.819, 16.952], [-12.974, 1.82, 16.944], [-9.261, -0.102, 17.197], [-1.648, -0.104, 17.199], [-4.941, 3.565, 17.176], [-4.938, -3.867, 17.172], [-12.993, -0.166, 17.21], [-5.382, -0.166, 17.214], [-8.785, -3.845, 17.227], [-8.783, 3.587, 17.224], [-12.607, -1.901, 17.527], [-4.993, -1.901, 17.531], [-10.841, -4.013, 17.527], [-10.838, 3.418, 17.524], [-10.961, 0.194, 17.544], [-3.348, 0.19, 17.542], [-8.716, -5.637, 17.426], [-8.705, 1.795, 17.429], [-8.758, -0.168, 19.139], [-1.153, -0.178, 19.129], [-8.688, -3.546, 19.144], [-8.686, 3.872, 19.148], [-5.467, 3.442, 19.109], [-5.457, -3.994, 19.106], [-5.565, 0.28, 19.103], [-13.16, 0.286, 19.098], [-6.841, 5.619, 19.669], [-6.835, -1.82, 19.719], [-14.793, -0.178, 21.72], [-7.198, -0.215, 21.757], [-6.93, 3.97, 21.744], [-6.92, -3.563, 21.737], [-7.37, -5.537, 20.044], [-7.349, 1.904, 20.135], [-7.017, 3.834, 19.999], [-7.011, -3.611, 19.988], [-14.792, 0.084, 19.988], [-7.18, 0.085, 20.028], [-12.061, 7.695, 23.966], [-9.596, 6.193, 23.97], [-14.628, 12.138, 23.927], [-12.059, 10.636, 23.969], [-14.623, 6.212, 23.927], [-12.046, 4.714, 23.964], [-9.568, 3.209, 23.971], [-14.622, 9.171, 23.993], [-17.207, 4.708, 23.972], [-14.624, 3.211, 23.915], [-12.046, 1.74, 23.958], [-17.193, 7.694, 23.974], [-9.586, 9.17, 23.958], [-14.605, 0.262, 23.92], [-19.659, 6.192, 23.97], [-12.918, 9.159, 26.331], [-10.358, 7.672, 26.351], [-7.823, 6.171, 26.258], [-12.935, 12.132, 26.301], [-15.465, 7.667, 26.322], [-12.936, 6.186, 26.299], [-10.382, 4.7, 26.349], [-15.463, 10.653, 26.316], [-18.001, 6.186, 26.351], [-15.444, 4.713, 26.268], [-12.937, 3.215, 26.297], [-18.005, 9.159, 26.353], [-17.983, 3.215, 26.352], [-15.434, 1.736, 26.243], [-12.946, 0.242, 26.294], [-13.757, 10.64, 28.663], [-11.217, 9.153, 28.663], [-8.677, 7.666, 28.663], [-6.137, 6.18, 28.663], [-16.297, 9.153, 28.663], [-13.757, 7.666, 28.663], [-11.217, 6.18, 28.663], [-8.677, 4.694, 28.663], [-18.836, 7.666, 28.663], [-16.297, 6.18, 28.663], [-13.757, 4.694, 28.663], [-11.217, 3.207, 28.663], [-18.836, 4.694, 28.663], [-16.297, 3.207, 28.663], [-13.757, 1.721, 28.663], [-12.064, 7.667, 31.03], [-9.524, 6.18, 31.03], [-14.603, 12.126, 31.03], [-12.064, 10.64, 31.03], [-14.603, 6.18, 31.03], [-12.064, 4.694, 31.03], [-9.524, 3.207, 31.03], [-14.603, 9.153, 31.03], [-17.143, 4.694, 31.03], [-14.603, 3.207, 31.03], [-12.064, 1.721, 31.03], [-17.143, 7.667, 31.03], [-9.524, 9.153, 31.03], [-14.603, 0.234, 31.03], [-19.683, 6.18, 31.03]]}, "structure_relaxed_by_DFT": {"cell_angstrom": [[-7.619, 7.432, 0.0], [-7.619, -7.432, 0.0], [0.0, 0.0, 36.53]], "elements": ["W", "W", "W", "W", "O", "O", "O", "O", "O", "O", "O", "O", "O", "O", "O", "O", "O", "O", "O", "O", "O", "O", "O", "O", "O", "O", "O", "O", "W", "W", "W", "W", "W", "W", "W", "W", "O", "O", "O", "O", "O", "O", "O", "O", "O", "O", "O", "O", "O", "O", "O", "O", "O", "O", "O", "O", "O", "O", "O", "O", "W", "W", "W", "W", "W", "W", "W", "W", "O", "O", "O", "O", "O", "O", "O", "O", "O", "O", "O", "O", "O", "O", "O", "O", "O", "O", "O", "O", "O", "O", "O", "O", "W", "W", "W", "W", "W", "W", "W", "W", "O", "O", "O", "O", "O", "O", "O", "O", "O", "O", "O", "O", "O", "O", "O", "O", "O", "O", "O", "O", "O", "O", "O", "O", "W", "W", "W", "W", "Au", "Au", "Au", "Au", "Au", "Au", "Au", "Au", "Au", "Au", "Au", "Au", "Au", "Au", "Au", "Au", "Au", "Au", "Au", "Au", "Au", "Au", "Au", "Au", "Au", "Au", "Au", "Au", "Au", "Au", "Au", "Au", "Au", "Au", "Au", "Au", "Au", "Au", "Au", "Au", "Au", "Au", "Au", "Au", "Au", "Au", "Au", "Au", "Au", "Au", "Au", "Au", "Au", "Au", "Au", "Au", "Au", "Au", "Au", "Au"], "positions_angstrom": [[-10.818, -3.649, 7.18], [-10.818, 3.783, 7.18], [-3.421, 0.087, 7.182], [-11.04, 0.087, 7.182], [-10.7, -1.817, 7.352], [-3.081, -1.817, 7.352], [-11.168, 0.102, 5.5], [-3.549, 0.102, 5.5], [-10.736, 3.643, 5.501], [-10.736, -3.789, 5.501], [-3.531, 1.896, 7.521], [-11.15, 1.896, 7.521], [-4.948, 3.947, 8.006], [-4.948, -3.485, 8.006], [-12.684, -0.242, 8.013], [-5.064, -0.242, 8.013], [-1.636, 0.184, 7.977], [-9.256, 0.184, 7.977], [-9.154, -3.916, 8.002], [-9.154, 3.516, 8.002], [-9.336, -1.934, 9.701], [-9.336, 5.498, 9.701], [-7.039, 3.962, 9.605], [-7.039, -3.47, 9.605], [-7.199, -0.379, 9.626], [-14.818, -0.379, 9.626], [-5.478, 1.789, 9.605], [-13.097, 1.789, 9.605], [-9.236, -0.148, 9.821], [-1.616, -0.148, 9.821], [-5.035, 3.512, 9.832], [-5.035, -3.921, 9.832], [-13.09, -0.205, 9.907], [-5.47, -0.205, 9.907], [-8.735, -3.848, 9.886], [-8.735, 3.585, 9.886], [-12.616, -1.916, 10.19], [-4.997, -1.916, 10.19], [-10.899, -4.053, 10.058], [-10.899, 3.38, 10.058], [-10.971, 0.192, 10.033], [-3.351, 0.192, 10.033], [-8.686, -5.637, 10.076], [-8.686, 1.796, 10.076], [-8.792, -0.272, 11.707], [-1.172, -0.272, 11.707], [-8.776, -3.454, 11.703], [-8.776, 3.978, 11.703], [-5.533, 3.433, 11.713], [-5.533, -3.999, 11.713], [-5.512, 0.277, 11.705], [-13.131, 0.277, 11.705], [-12.62, -1.792, 13.18], [-5.001, -1.792, 13.18], [-3.254, 0.377, 13.228], [-10.873, 0.377, 13.228], [-10.969, -3.924, 13.229], [-10.969, 3.508, 13.229], [-8.666, -5.502, 13.272], [-8.666, 1.931, 13.272], [-5.446, 3.93, 13.497], [-5.446, -3.503, 13.497], [-1.131, 0.16, 13.502], [-8.751, 0.16, 13.502], [-9.283, -3.557, 13.569], [-9.283, 3.876, 13.569], [-4.968, 0.214, 13.574], [-12.588, 0.214, 13.574], [-9.364, -1.78, 13.781], [-9.364, 5.652, 13.781], [-14.676, -0.205, 13.83], [-7.058, -0.205, 13.83], [-7.165, 4.093, 13.83], [-7.165, -3.34, 13.829], [-5.414, 1.93, 13.872], [-13.033, 1.929, 13.874], [-4.9, 3.998, 15.382], [-4.902, -3.432, 15.382], [-12.489, -0.265, 15.378], [-4.872, -0.264, 15.378], [-1.637, 0.267, 15.384], [-9.257, 0.269, 15.386], [-9.249, -3.963, 15.388], [-9.249, 3.465, 15.387], [-9.298, -1.881, 17.043], [-9.297, 5.549, 17.039], [-7.062, 3.935, 17.038], [-7.063, -3.503, 17.052], [-7.121, -0.276, 17.012], [-14.737, -0.266, 17.028], [-5.376, 1.835, 16.924], [-12.99, 1.837, 16.923], [-9.27, -0.062, 17.205], [-1.657, -0.063, 17.205], [-4.939, 3.59, 17.186], [-4.934, -3.842, 17.186], [-12.98, -0.131, 17.219], [-5.369, -0.132, 17.22], [-8.805, -3.799, 17.235], [-8.8, 3.633, 17.233], [-12.576, -1.887, 17.493], [-4.958, -1.886, 17.495], [-10.835, -4.016, 17.51], [-10.83, 3.415, 17.508], [-10.974, 0.254, 17.523], [-3.361, 0.25, 17.524], [-8.724, -5.61, 17.406], [-8.71, 1.821, 17.412], [-8.812, -0.179, 19.11], [-1.2, -0.182, 19.104], [-8.754, -3.511, 19.135], [-8.747, 3.92, 19.134], [-5.414, 3.474, 19.089], [-5.402, -3.956, 19.089], [-5.496, 0.271, 19.102], [-13.092, 0.267, 19.102], [-6.855, 5.624, 19.591], [-6.854, -1.813, 19.619], [-14.825, -0.111, 21.635], [-7.212, -0.147, 21.664], [-6.929, 3.932, 21.659], [-6.937, -3.579, 21.645], [-7.349, -5.528, 19.85], [-7.352, 1.911, 19.932], [-7.028, 3.82, 19.935], [-7.027, -3.621, 19.919], [-14.787, 0.068, 19.916], [-7.175, 0.068, 19.947], [-12.085, 7.686, 23.928], [-9.6, 6.182, 23.942], [-14.642, 12.143, 23.95], [-12.076, 10.626, 23.936], [-14.628, 6.185, 23.956], [-12.076, 4.714, 23.935], [-9.58, 3.202, 23.938], [-14.628, 9.164, 23.971], [-17.21, 4.709, 23.941], [-14.642, 3.197, 23.941], [-12.074, 1.737, 23.921], [-17.206, 7.682, 23.942], [-9.587, 9.16, 23.929], [-14.612, 0.258, 23.946], [-19.691, 6.176, 23.934], [-12.921, 9.159, 26.261], [-10.373, 7.673, 26.271], [-7.842, 6.178, 26.233], [-12.927, 12.131, 26.246], [-15.477, 7.675, 26.259], [-12.926, 6.189, 26.25], [-10.384, 4.697, 26.272], [-15.474, 10.645, 26.257], [-18.004, 6.189, 26.272], [-15.463, 4.71, 26.24], [-12.931, 3.215, 26.244], [-18.012, 9.16, 26.272], [-17.996, 3.216, 26.272], [-15.461, 1.732, 26.235], [-12.934, 0.242, 26.244], [-13.752, 10.645, 28.558], [-11.212, 9.159, 28.558], [-8.672, 7.672, 28.558], [-6.132, 6.186, 28.558], [-16.292, 9.159, 28.558], [-13.752, 7.672, 28.558], [-11.212, 6.186, 28.558], [-8.672, 4.7, 28.558], [-18.831, 7.672, 28.558], [-16.292, 6.186, 28.558], [-13.752, 4.7, 28.558], [-11.212, 3.213, 28.558], [-18.831, 4.7, 28.558], [-16.292, 3.213, 28.558], [-13.752, 1.726, 28.558], [-12.059, 7.672, 30.926], [-9.519, 6.186, 30.926], [-14.598, 12.132, 30.926], [-12.059, 10.645, 30.926], [-14.598, 6.186, 30.926], [-12.059, 4.7, 30.926], [-9.519, 3.213, 30.926], [-14.598, 9.159, 30.926], [-17.138, 4.7, 30.926], [-14.598, 3.213, 30.926], [-12.059, 1.727, 30.926], [-17.138, 7.672, 30.926], [-9.519, 9.159, 30.926], [-14.598, 0.24, 30.926], [-19.678, 6.186, 30.926]]}, "run_times": ["search of a film's placings with PET-MAD (188 atoms): 266 s on 16 vCPUs (AMD EPYC).", "r²SCAN+rVV10 relaxation of a slab, 5 runs (60 to 188 atoms): 139 to 2,453 s each on 16 vCPUs (AMD EPYC, Intel Xeon).", "r²SCAN+rVV10 levels of a slab (188 atoms): 784 s on 16 vCPUs (Intel Xeon)."]}